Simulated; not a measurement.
{"film": "amorphous InGaZnO₄", "guest": "Ir", "method": "Plane-wave PAW DFT in our DFT code, at Γ, in fixed periodic cells with one added atom of the guest. Many starts were proposed by a learned potential, and r²SCAN found every structure here, with a cutoff of 330 eV, coarse grids and a held total spin. Energies are single points at those structures, with a free spin and the program's search for lower electronic states, in r²SCAN, r²SCAN+rVV10 and PBEsol at 570 eV, and in HSE06 and DD-PBE0 at 510 eV. (The cutoffs are smooth, and the program's warnings quote their upper ends, 10% higher.) Another method may prefer another site, spin or path than r²SCAN's. DD-PBE0 is PBE0 with 1/ε∞ of exact exchange, here 0.25. A full shell with a wide gap was tested for a magnetic state only in r²SCAN. There is no spin–orbit coupling, and no thermal or zero-point term. A cell's highest filled and lowest empty Kohn–Sham levels are given where they lie at the guest, shifted for its images, which can put them outside the gap.", "cells": "The film is modelled by 6 periodic cells, with no surface, which were chosen from 8 for a low energy and a wide gap. First the learned potential PET-MAD-S 1.6 quenched them from the melt at a median rate of about 60 K/ps, with springs to keep hot anions from pairing. r²SCAN, in an earlier build of our DFT code, then aged each by keeping whichever of over 100 local disturbances lowered it, and r²SCAN+rVV10 relaxed it to zero stress. This record uses 3 of them.", "check_against_measurements": "We found no measured energy of solution or charge level to check these against. Ten ions' bonds in silica, two silicate glasses and As₂Se₃ were a mean of 3.7% from those in X-ray absorption, and mostly too long, which missed our mark of 3%. The measured ions have compensating charges nearby, which these lack, and six are in a glass of another composition.", "known_errors": "Cells scatter by a median 0.14 eV, and in 10 trials another seed's first search moved the stablest energy by a mean of 0.15 eV (each about 6% of a typical one), and at worst by 0.65 eV. In cells four times as large, 9 energies at charge +1 moved by a mean of 0.02 eV (about 1%), 16 at +2 by 0.10 eV (2%), and 10 at higher charges by 0.25 eV (5%), and at worst by 0.53 eV. About a tenth of charged sites have a potential that is centred away from the guest, and can be further off. VASP's r²SCAN, at the same structures, differed from 21 energies of solution by a mean of 0.04 eV (1.5%). A search twice as hard found a site over 0.1 eV lower for 16 of 81 charges, and ended that much higher for 3. Real films have rarer and deeper sites, and other defects, than a few small cells do, and their density may differ.", "film_alone": {"atoms_in_a_cell": {"Ga": 15, "In": 15, "O": 60, "Zn": 15}, "density_g_per_cm3": 6.12, "r²SCAN_permittivity_at_Γ_as_a_median_of_three_cells": {"static": 12.6, "optical": 3.97}, "gap_at_Γ_eV": {"r²SCAN": 1.51, "r²SCAN+rVV10": 1.47, "PBEsol": 0.96, "HSE06": 2.66, "DD-PBE0": 3.38}}, "definitions": "An energy of solution is that of moving one atom from its own crystal (fcc Ir, relaxed in each semilocal method on a dense mesh), or from the vacuum, to the lowest site found in a cell. Any electrons go to or from the middle of that method's gap. A real contact sets another Fermi level, and each eV higher adds the charge × 1 eV, so a negative energy needn't mean that the metal dissolves. A charge is the whole cell's, and needn't be the guest's oxidation state. Its images are corrected by Kumagai and Oba's scheme. Charges from −1 to +3 were tried. A learned potential relaxed over 100 starts in a cell, in its voids and its bonds, and at each charge r²SCAN relaxed the lowest few and some others. In cell 2 r²SCAN also started from low sites found there for Rh, Tl and Au. The guest replaces no atom, so a slow reaction with the film could end lower. A charge has values only if r²SCAN leaves no loose electron, hole or spin in the film in at least half of the cells, though the film's own bonds may take up or give a pair of electrons. A level under 0 or over the gap lies in a band. Two of the film's atoms count as bonded up to 0.33 Å over their covalent radii's sum, unless both are Si, Ge, B or P and they share two or more N, O or C neighbours. A bond is listed as broken or made only if their distance also changes by over 0.5 Å, and a metal's contacts with metals, Si or Ge aren't listed.", "references'_moments_μB": {"the_free_atom": 3.0}, "methods_agree_on": {"the_sign_from_its_crystal": false, "the_sign_from_the_free_atom": true}, "doubts": ["Some of these results are doubtful; see the notes after them."], "notes_on_the_results": {"doubts": ["At charge +3 in cell 3, in r²SCAN, r²SCAN+rVV10, PBEsol, HSE06 and DD-PBE0, an electron lies in the film, away from the guest.", "At charge +3 in cell 3, the program questions the state or energy in HSE06 and DD-PBE0 (gap_may_close)."]}, "run_times": ["the guest's starting places, by geometry alone, 3 runs: 10 to 11 s each on 4 vCPUs (Intel Xeon).", "relaxations with a learned potential, and not DFT, 30 runs (106 atoms): 4 to 16 s each on one shared H100.", "relaxations at each charge, in r²SCAN at the searches' cutoff, in our DFT code, 3 runs (106 atoms): 3,087 to 3,198 s each on 16 vCPUs (Intel Xeon 6975P-C).", "single points in r²SCAN, then r²SCAN+rVV10, then PBEsol, with the search for lower states, in our DFT code, 9 runs (105 to 106 atoms): 70 to 893 s each on 8 vCPUs (AMD EPYC, AMD EPYC 9755, Intel Xeon).", "single points in HSE06, then DD-PBE0, with the search for lower states, in our DFT code, 3 runs (105 atoms): 19 to 26 s each on one H200.", "relaxations of the film with the guest taken out, in r²SCAN at the searches' cutoff, in our DFT code, 5 runs (105 atoms): 125 to 304 s each on 4 vCPUs (AMD EPYC, AMD EPYC 9755).", "single points in r²SCAN, with the search for lower states, in our DFT code, 5 runs (105 atoms): 56 to 138 s each on 8 vCPUs (AMD EPYC, AMD EPYC 9755, Intel Xeon).", "single points in HSE06, then DD-PBE0, with the search for lower states, in our DFT code, 6 runs (106 atoms): 33 to 51 s each on one H100.", "relaxations at each charge, in r²SCAN at the searches' cutoff, in our DFT code, 3 runs (106 atoms): 358 to 1,749 s each on 4 vCPUs (AMD EPYC, AMD EPYC 9755).", "the free atom in r²SCAN, in our DFT code (1 atoms): 272 s on 8 vCPUs (AMD EPYC).", "the free atom in r²SCAN+rVV10, in our DFT code (1 atoms): 353 s on 8 vCPUs (AMD EPYC).", "the free atom in PBEsol, in our DFT code (1 atoms): 389 s on 8 vCPUs (AMD EPYC).", "the free atom in HSE06, in our DFT code (1 atoms): 138 s on 8 vCPUs (AMD EPYC).", "the free atom in DD-PBE0, in our DFT code (1 atoms): 463 s on 8 vCPUs (Intel Xeon).", "the guest's own crystal, relaxed in r²SCAN, in our DFT code (1 atoms): 13 s on 8 vCPUs (AMD EPYC).", "the guest's own crystal, relaxed in r²SCAN+rVV10, in our DFT code (1 atoms): 15 s on 8 vCPUs (AMD EPYC).", "the guest's own crystal, relaxed in PBEsol, in our DFT code (1 atoms): 10 s on 8 vCPUs (AMD EPYC)."]}